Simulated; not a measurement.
{"formula": "GaPO4", "space_group": "P3_121", "property": "point defect", "of": {"defect": "Al on Ga's site"}, "method": {"name": "HSE06 supercell at one k-point, with the atoms held where r²SCAN left them after a search in PBEsol, and corrected for its size", "program": "VASP 6.6.1, with our DFT code for the band gap and the permittivities, and pydefect 0.10.1 for the correction", "known_error": "This sort of defect wasn't checked systematically, but donors' levels deeper than 0.1 eV were 0.3 eV from measured ones on average, and anion vacancies' 0.5 eV."}, "notes": ["Charges from +2 to −2 were calculated, in a supercell of 72 atoms whose images lie 9.8 Å apart. There, at one mean-value k-point, away from Γ, VASP relaxed 17 defect structures with PBEsol, and then, with r²SCAN, the best at each charge that the defect held. A relaxation stops, often at its first step in the second functional, once it is predicted to gain under 4 meV more in the first or 8 meV in the second, and that gain is counted. One that runs out of steps may have up to 50 meV left. The size correction (after Kumagai and Oba) uses a static permittivity of 5.5 to 5.6 by axis.", "An electron that might trap itself beside it wasn't sought.", "The remaining notes are on the crystal's structure and ground state.", "The gap in r²SCAN is typically 20 to 30% too narrow, by our tests."], "caution": "Some of these results are doubtful; see the notes after them.", "values": {"stable_charges": null, "transition_levels": null}, "structure": {"cell": {"a": 4.904, "c": 11.082}, "sites": [["Ga", "3a", 0.4561, 0, "1/3"], ["P", "3b", 0.4559, 0, "5/6"], ["O", "6c", 0.0886, 0.6808, 0.2746], ["O", "6c", 0.1343, 0.7259, 0.7951]], "relaxed_in": "r²SCAN", "starting_structure": "a measured one from the Crystallography Open Database"}, "ground_state": {"method": "r²SCAN", "program": "our DFT code", "energy_above_hull_meV_per_atom": 0, "magnetic_order": "none"}, "notes_on_the_results": {"notes": ["VASP then ran HSE06 on two of the defect's structures and on the perfect cell, with the atoms held. Those are the states that were stable in r²SCAN or might become so, and the hybrid hasn't tested any other charge. The valence-band top is the perfect cell's highest level, moved by r²SCAN's step from its k-point to the true top, and the gap of 6.7 eV is HSE06's by our DFT code.", "Its levels in HSE06 aren't settled, since the study in r²SCAN, with self-interaction taken out, traps a hole on it, and the hybrid binds it less than that study does, and by under 0.6 eV if at all, on a structure from that study.", "Counting from the valence-band top, the study from r²SCAN's energies, in the same gap, has (+1/0) at 0.99 eV. That study's energy at a charge of +1 isn't plain r²SCAN's, whose self-interaction tends to spread a carrier. The trapped hole's energy is taken from its orbital, as calculated in the same structure without that carrier. Not all of that study's levels are settled.", "These further numbers aren't settled. By HSE06's own states, at +1 and 0, (+1/0) lies 0.05 eV inside the valence band, and the charge is 0 throughout the gap."]}, "run_times": {"this_property": ["Our DFT code, r²SCAN single point (18 atoms, 50 k-points): 16 s on 4 vCPUs (Intel Xeon).", "Our DFT code, HSE06 single point with band energies (18 atoms, 36 k-points, bands at 1 k-point): 44 s on 16 vCPUs (AMD EPYC).", "Our DFT code, r²SCAN single point with band energies (18 atoms, 108 k-points, bands at 4 k-points): 16 s on 4 vCPUs (AMD EPYC).", "Our DFT code, r²SCAN DFPT Γ-point phonons, permittivity and Born charges with their ground state (18 atoms, 50 k-points, further k-points of its own for the field's response): 2.3 min on 4 vCPUs (Intel Xeon Platinum 8259CL).", "pydefect, finite-size charge corrections, 20 runs: 2 to 4 s each on 4 vCPUs, summing to 48 s.", "Its runs, timed or not, include those on the perfect crystal, and the semilocal search for the defect's structures."]}}